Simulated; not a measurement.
{"formula": "Ba3Pt4In4", "space_group": "Immm", "property": "relaxed structure and formation energy", "method": {"name": "r²SCAN", "program": "our DFT code", "known_error": "On alloys and other crystals with few anions or none in our tests, it missed measured formation enthalpies by 0.05 eV per atom and volumes by 1.5% on average. Its competing phases and elements may have used any of our builds. Put on one zero, their energies agreed within 0.13 meV per atom in nine of ten, but about one magnetic run in fifty ended in another state."}, "notes": ["A learned potential took the relaxation's first steps, and DFT finished it. No distortion of lower symmetry was looked for, except any that an order of spins or orbitals brings, so the crystal may be unstable against one.", "The values with spin–orbit coupling rest on a further run, with no atom moved. All the others leave it out. In our tests on six compounds, our DFT code and VASP differed by 0.01 eV per atom on average in the coupling's effect on the formation energy.", "The hull is built from a list of measured and predicted phases of these elements, in the same method. Most of those were relaxed by a learned potential and then loosely by DFT, which in a few left the potential's cell as it was.", "In our tests the cohesive energies of 22 transition metals missed by 0.4 eV per atom on average, and a compound carries its elements' errors in proportion.", "The states at the Fermi level are averaged over about 0.1 eV.", "A label such as Ba1 counts that element's sites, in the structure's order.", "The formation energy is relative to bcc Ba, fcc Pt and tetragonal In."], "structure": {"cell": {"a": 4.406, "b": 8.269, "c": 15.303}, "sites": [["Ba", "2a", 0, 0, 0], ["Ba", "4j", 0.5, 0, 0.3872], ["Pt", "4h", 0, 0.227, 0.5], ["Pt", "4i", 0, 0, 0.2234], ["In", "8l", 0, 0.3058, 0.3226]], "relaxed_in": "r²SCAN", "before_relaxation": {"source": "a calculated one from the Open Quantum Materials Database", "space_group": "Immm", "cell": {"a": 4.455, "b": 8.285, "c": 15.472}, "sites": [["Ba", "2a", 0, 0, 0], ["Ba", "4j", 0.5, 0, 0.3857], ["Pt", "4h", 0, 0.2198, 0.5], ["Pt", "4i", 0, 0, 0.2221], ["In", "8l", 0, 0.3058, 0.3242]]}}, "values": {"formation_energy_eV_per_atom": -0.833, "energy_above_hull_meV_per_atom": 0, "cohesive_energy_eV_per_atom": 4.33, "band_gap_eV": 0.0, "states_at_fermi_level_per_eV_per_atom": 0.37, "unenhanced_sommerfeld_coefficient_mJ_per_K2_per_mol_of_atoms": 0.86, "density_g_per_cm3": 9.84, "volume_Å3_per_atom": 25.34, "magnetic_order": "none", "formation_energy_with_spin_orbit_eV_per_atom": -0.796, "band_gap_with_spin_orbit_eV": 0.0, "states_at_fermi_level_with_spin_orbit_per_eV_per_atom": 0.36, "dimensions_of_bonding": 3, "is_polar": false, "nearest_neighbours_Å": {"Pt–In": 2.79, "Ba–Pt": 3.15}, "neighbours": {"Ba1": "6 Pt (4 at 3.15 and 2 at 3.42 Å)", "Ba2": "6 Pt (2 at 3.34 and 4 at 3.37 Å), 1 Ba at 3.45 Å and 6 In (4 at 3.50 and 2 at 3.59 Å)", "Pt1": "2 In at 2.79 Å (153° apart) and 6 Ba (2 at 3.15 and 4 at 3.37 Å)", "Pt2": "6 In (4 at 2.82 and 2 at 2.95 Å) and 3 Ba (2 at 3.34 and 1 at 3.42 Å)", "In": "4 Pt (1 at 2.79, 2 at 2.82 and 1 at 2.95 Å), 3 In (1 at 3.21 and 2 at 3.26 Å) and 3 Ba (2 at 3.50 and 1 at 3.59 Å)"}, "shortest_distances_of_other_pairs_Å": {"Pt–Pt": 3.75}, "lowest_mixture_of_other_formulas": [{"formula": "BaPtIn", "space_group": "P2_13", "share_of_atoms": 0.531, "formation_energy_eV_per_atom": -0.826, "structure_is_from": "Alexandria"}, {"formula": "Ba4Pt9In13", "space_group": "P-6m2", "share_of_atoms": 0.373, "formation_energy_eV_per_atom": -0.765, "structure_is_by_analogy": true}, {"formula": "Ba2Pt3", "space_group": "Cmce", "share_of_atoms": 0.096, "formation_energy_eV_per_atom": -0.903, "structure_is_from": "OQMD"}], "energy_above_that_mixture_meV_per_atom": -23}, "notes_on_the_results": {"notes": ["Learned potentials relaxed some other structures of this formula and put them higher, and DFT didn't calculate them. The nearest is in space group Cmcm, and is estimated to lie about 80 meV per atom higher.", "The relaxed crystal is itself among the listed phases, one from OQMD.", "No lower state came from starting with parallel spins."]}, "run_times": {"relaxation_and_ground_state": ["The learned potential PET-MAD, first guess at the structure, which DFT may not use (11 atoms): 14 s on 4 vCPUs (AMD EPYC).", "Our DFT code, r²SCAN single point, 4 runs (11 atoms): from 16 s (45 k-points, spin-polarised) to 26 s (135 k-points, spin-polarised, light settings) on 4 vCPUs (AMD EPYC), summing to 77 s.", "Our DFT code, r²SCAN single point (11 atoms, 384 k-points): 13 s on 16 vCPUs (AMD EPYC).", "Our DFT code, r²SCAN relaxation (11 atoms, 135 k-points, 4 steps): 10 s on 16 vCPUs (AMD EPYC).", "Our DFT code, r²SCAN single point with band energies (11 atoms, 192 k-points, bands at 176 k-points): 21 s on 16 vCPUs (AMD EPYC).", "Our DFT code, r²SCAN single point with density of states (11 atoms, 80 k-points, 640-point k-mesh for the density of states): 15 s on 16 vCPUs (AMD EPYC).", "Our DFT code, r²SCAN+SOC single point with density of states (11 atoms, 80 k-points, 640-point k-mesh for the density of states): 59 s on 16 vCPUs (AMD EPYC).", "Together these used 38 vCPU-minutes."]}}